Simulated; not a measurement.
{"formula": "Na6OCl4", "space_group": "R-3c", "property": "band gap", "method": {"name": "HSE06, without phonons or spin–orbit coupling, but for the values that name the coupling", "program": "dft", "known_error": "In our tests on 150 semiconductors to which it gave 1 to 4 eV, HSE06 missed the measured gap by 0.3 eV on average, and was up to about 1 eV too narrow in ionic ones."}, "structure": {"cell": {"a": 10.851, "c": 13.409}, "sites": [["Na", "36f", 0.0262, 0.1776, 0.4021], ["O", "6b", 0, 0, 0], ["Cl", "6a", 0, 0, 0.25], ["Cl", "18e", 0.3544, 0, 0.25]], "relaxed_in": "r²SCAN", "starting_structure": "a calculated one from the Alexandria database"}, "values": {"band_gap_eV": 3.35, "gap_type": "direct", "valence_top_at": "Γ", "conduction_bottom_at": "Γ", "least_direct_gap_eV": 3.35, "band_gap_with_spin_orbit_eV": 3.35}, "ground_state": {"method": "r²SCAN", "program": "dft", "energy_above_hull_meV_per_atom": 44, "band_gap_eV": 2.51, "magnetic_order": "none"}, "notes_on_the_results": {"notes": ["Spin–orbit coupling doesn't change the gap in r²SCAN on this structure, and so is taken not to change HSE06's."]}, "run_times": {"this_property": ["HSE06 single point with band energies (22 atoms, 3×3×3 k-mesh, bands at 5 k-points): 73 s on 16 vCPUs (Intel Xeon).", "r²SCAN+SOC single point with band energies (22 atoms, 3×3×3 k-mesh, with a search for the band edges over many further k-points): 20 s on 16 vCPUs (Intel Xeon).", "Together these used 25 vCPU-minutes.", "Of these, the runs added for a study of the band edges with spin–orbit coupling (methods run: r²SCAN+SOC) used 5.3 vCPU-minutes.", "A calculation may also rest on runs that weren't added for it."]}}